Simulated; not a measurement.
{"formula": "Y2TeS2", "space_group": "Immm", "property": "Seebeck coefficient against doping and temperature", "of": {"carriers": "electrons"}, "method": {"name": "Boltzmann equation at a constant relaxation time, on HSE06's bands with spin–orbit coupling, as our own script fitted them to its levels and r²SCAN's", "program": "The DFT code and BoltzTraP2 26.3.1", "known_error": "In our only tests with gaps over 1 eV in r²SCAN, on three oxides and TiCoSb, whose gaps reach 2.2 eV, it fell short of all 14 measured coefficients, typically by a third."}, "notes": ["BoltzTraP2 interpolated the bands from 285 k-points that symmetry leaves distinct, and misses further points near the edges by about 1 meV.", "Each mass is that of one parabolic band with as many electrons and the same conductivity or Seebeck coefficient.", "The values without an axis are for grains of all orientations side by side.", "While one sign of carrier conducts, the coefficient depends on how the relaxation time changes with energy, and not on its length. The second set of values has scattering in proportion to the density of states, which in doped crystals missed measurements by more, nearly always falling short, and sometimes had the wrong sign.", "Doping only moves the Fermi level in the static crystal's bands, which is crude at 10²¹ per cm³. Phonon drag and polarons are left out, and whether the crystal can be so doped or so heated isn't calculated.", "The remaining notes are on the crystal's structure and ground state.", "The gap in r²SCAN+rVV10 is typically 20 to 30% too narrow, by our tests.", "With spin–orbit coupling a gap in r²SCAN+rVV10 is usually too narrow, so it needn't be nearer the real one than the gap without."], "caution": "Some of these results are doubtful; see the notes after them.", "values": {"net_doping_per_cm3": [1e+18, 1e+19, 1e+20, 1e+21], "seebeck_coefficient_microvolt_per_K": {"300 K": [-473, -286, -142, -55], "600 K": [-614, -417, -235, -100], "900 K": [-687, -490, -298, -135]}, "seebeck_coefficient_with_scattering_by_density_of_states_microvolt_per_K": {"300 K": [-364, -176, -61, -2], "600 K": [-495, -300, -133, -37], "900 K": [-577, -380, -196, -71]}, "seebeck_coefficient_by_axis_microvolt_per_K": {"a": {"300 K": [-458, -270, -130, -54], "600 K": [-599, -404, -224, -94], "900 K": [-675, -478, -287, -126]}, "b": {"300 K": [-500, -314, -165, -67], "600 K": [-647, -450, -264, -121], "900 K": [-721, -524, -330, -161]}, "c": {"300 K": [-499, -311, -153, -50], "600 K": [-623, -426, -238, -94], "900 K": [-687, -489, -295, -128]}}, "conductivity_over_relaxation_time_1e18_per_ohm_m_s": {"300 K": [0.061, 0.6, 5.3, 41], "600 K": [0.051, 0.51, 4.8, 39], "900 K": [0.044, 0.44, 4.3, 37]}, "conductivity_over_relaxation_time_by_axis_1e18_per_ohm_m_s": {"a": {"300 K": [0.12, 1.1, 8.9, 63], "600 K": [0.085, 0.84, 7.7, 58], "900 K": [0.069, 0.69, 6.6, 53]}, "b": {"300 K": [0.023, 0.23, 2.4, 25], "600 K": [0.024, 0.24, 2.5, 25], "900 K": [0.025, 0.25, 2.5, 25]}, "c": {"300 K": [0.045, 0.45, 4.7, 36], "600 K": [0.043, 0.43, 4.3, 34], "900 K": [0.038, 0.38, 3.7, 31]}}, "fermi_level_above_the_conduction_band_bottom_eV": {"300 K": [-0.07, 0.0, 0.08, 0.26], "600 K": [-0.21, -0.09, 0.04, 0.24], "900 K": [-0.39, -0.21, -0.03, 0.21]}, "conductivity_mass_in_electron_masses": {"300 K": [0.46, 0.47, 0.53, 0.68], "600 K": [0.55, 0.56, 0.58, 0.72], "900 K": [0.64, 0.64, 0.66, 0.77]}, "seebeck_mass_in_electron_masses": {"300 K": [0.85, 0.91, 1.2, 1.9], "600 K": [1.3, 1.3, 1.4, 1.8], "900 K": [1.5, 1.5, 1.5, 1.8]}, "highest_power_factor_over_relaxation_time_1e10_W_per_m_K2_s": {"300 K": 13, "600 K": 39, "900 K": 67}, "doping_at_that_power_factor_per_cm3": {"300 K": 1e+21, "600 K": 8e+20, "900 K": 9e+20}, "seebeck_coefficient_at_that_power_factor_microvolt_per_K": {"300 K": -55, "600 K": -111, "900 K": -142}, "with_a_coefficient_of_at_least_100_microvolt_per_K": {"highest_power_factor_over_relaxation_time_1e10_W_per_m_K2_s": {"300 K": 12}, "doping_at_that_power_factor_per_cm3": {"300 K": 2e+20}, "seebeck_coefficient_at_that_power_factor_microvolt_per_K": {"300 K": -101}}, "gap_of_these_bands_eV": 2.46}, "structure": {"cell": {"a": 4.179, "b": 5.343, "c": 13.375}, "sites": [["Y", "4i", 0, 0, 0.1668], ["Te", "2b", 0, 0.5, 0.5], ["S", "4j", 0.5, 0, 0.2981]], "relaxed_in": "r²SCAN+rVV10", "starting_structure": "a calculated one from the Materials Project"}, "ground_state": {"method": "r²SCAN+rVV10", "program": "dft", "energy_above_hull_meV_per_atom": 15, "magnetic_order": "none"}, "notes_on_the_results": {"notes": ["The bands are r²SCAN's, corrected by a fit to HSE06's own levels at 63 k-points. Near the edges the fit misses a point that is left out of it by about 1 meV, on average.", "The bands have a gap of 2.46 eV, against a gap of 2.07 eV in r²SCAN with spin–orbit coupling.", "Within 0.3 eV of their bottom, the conduction bands have minima at the zone-boundary point k = (0, 0, 1) (one valley) and at a point near k = (0.28, 0, 0.99) (2 valleys, 0.06 eV higher). Here k is in the reciprocal axes of the conventional cell. Valleys with a barrier of under 15 meV between them count as one.", "The highest power factor is sought among the dopings of 10¹⁷ to 10²¹ per cm³ that give the coefficient the carriers' own sign, and leave the Fermi level within 0.5 eV of the gap. At 300 K it is still rising at one of those limits. At 300 K its coefficient is under 100 μV/K in size, so the carriers' own conduction of heat would leave a poor thermoelectric."]}, "run_times": {"this_property": ["r²SCAN single point, 2 runs (5 atoms): 5 s (72 k-points) and 8 s (240 k-points) on 4 vCPUs (AMD EPYC).", "r²SCAN single point with band energies, 2 runs (5 atoms, 72 k-points): 6 s (bands at 48 k-points) and 9 s (bands at 78 k-points) on 4 vCPUs (AMD EPYC).", "r²SCAN+SOC single point with band energies, 3 runs (5 atoms, 72 k-points): from 8 s (bands at 48 k-points) to 14 s (bands at 144 k-points) on 16 vCPUs (AMD EPYC), summing to 33 s.", "r²SCAN+SOC single point with band energies, 4 runs (5 atoms, 72 k-points): from 10 s (bands at 4 k-points) to 13 s (bands at 21 k-points) on 4 vCPUs (AMD EPYC), summing to 44 s.", "Gaussian-process model of a hybrid's correction to the bands, 3 runs: 1 s each on 4 vCPUs, summing to 3 s.", "HSE06+SOC single point with band energies, 2 runs (5 atoms, 48 k-points, light settings): 39 s (bands at 20 k-points) and 44 s (bands at 28 k-points) on 16 vCPUs (AMD EPYC).", "BoltzTraP2, band interpolation and Boltzmann transport (5 atoms, 6 bands, 285 irreducible k-points): 11 s on 4 vCPUs (Intel Xeon).", "BoltzTraP2, band interpolation and search for valleys (5 atoms, 6 bands, 285 irreducible k-points): 8 s on 4 vCPUs (Intel Xeon).", "Together these used 37 vCPU-minutes."]}}